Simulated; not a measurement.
{"formula": "Mg2CdO3", "space_group": "Cc", "property": "Seebeck coefficient against doping and temperature", "of": {"carriers": "electrons"}, "method": {"name": "Boltzmann equation at a constant relaxation time, on r²SCAN's bands with spin–orbit coupling", "program": "The DFT code and BoltzTraP2 26.3.1", "known_error": "In our only tests with gaps over 1 eV in r²SCAN, on three oxides and TiCoSb, whose gaps reach 2.2 eV, it fell short of all 14 measured coefficients, typically by a third."}, "notes": ["BoltzTraP2 interpolated the bands from 227 k-points that symmetry leaves distinct, and misses further points near the edges by about 1 meV.", "Each mass is that of one parabolic band with as many electrons and the same conductivity or Seebeck coefficient.", "The values without an axis are for grains of all orientations side by side. In so low a symmetry the axes are the conductivity's principal ones, which are found anew at each doping and temperature.", "While one sign of carrier conducts, the coefficient depends on how the relaxation time changes with energy, and not on its length. The second set of values has scattering in proportion to the density of states, which in doped crystals missed measurements by more, nearly always falling short, and sometimes had the wrong sign.", "The highest power factor is sought among the dopings of 10¹⁷ to 10²¹ per cm³ that give the coefficient the carriers' own sign, and leave the Fermi level within 0.5 eV of the gap.", "Doping only moves the Fermi level in the static crystal's bands, which is crude at 10²¹ per cm³. Phonon drag and polarons are left out, and whether the crystal can be so doped or so heated isn't calculated.", "The remaining notes are on the crystal's structure and ground state.", "The gap of an oxide of Zn, Cd, In or tetravalent Sn in r²SCAN is often half the real one."], "caution": "Some of these results are doubtful; see the notes after them.", "values": {"net_doping_per_cm3": [1e+18, 1e+19, 1e+20, 1e+21], "seebeck_coefficient_microvolt_per_K": {"300 K": [-347, -163, -46, null], "600 K": [-437, -245, -89, null], "900 K": [-492, -297, -125, null]}, "seebeck_coefficient_with_scattering_by_density_of_states_microvolt_per_K": {"300 K": [-297, -122, -26, null], "600 K": [-386, -197, -54, null], "900 K": [-439, -245, -82, null]}, "seebeck_coefficient_by_axis_microvolt_per_K": {"best conducting": {"300 K": [-347, -163, -46, null], "600 K": [-438, -245, -89, null], "900 K": [-492, -297, -125, null]}, "second": {"300 K": [-347, -163, -46, null], "600 K": [-437, -245, -89, null], "900 K": [-492, -297, -125, null]}, "third": {"300 K": [-347, -163, -46, null], "600 K": [-437, -244, -89, null], "900 K": [-492, -297, -125, null]}}, "conductivity_over_relaxation_time_1e18_per_ohm_m_s": {"300 K": [0.086, 0.85, 7.7, null], "600 K": [0.083, 0.82, 7.6, null], "900 K": [0.079, 0.79, 7.4, null]}, "conductivity_over_relaxation_time_by_axis_1e18_per_ohm_m_s": {"best conducting": {"300 K": [0.088, 0.87, 7.9, null], "600 K": [0.084, 0.84, 7.7, null], "900 K": [0.081, 0.81, 7.6, null]}, "second": {"300 K": [0.086, 0.84, 7.6, null], "600 K": [0.082, 0.81, 7.5, null], "900 K": [0.079, 0.78, 7.3, null]}, "third": {"300 K": [0.085, 0.83, 7.5, null], "600 K": [0.081, 0.8, 7.4, null], "900 K": [0.078, 0.77, 7.2, null]}}, "fermi_level_above_the_conduction_band_bottom_eV": {"300 K": [-0.04, 0.04, 0.23, null], "600 K": [-0.13, 0.0, 0.22, null], "900 K": [-0.25, -0.06, 0.2, null]}, "conductivity_mass_in_electron_masses": {"300 K": [0.33, 0.33, 0.37, null], "600 K": [0.34, 0.34, 0.37, null], "900 K": [0.36, 0.36, 0.38, null]}, "seebeck_mass_in_electron_masses": {"300 K": [0.32, 0.32, 0.33, null], "600 K": [0.32, 0.32, 0.34, null], "900 K": [0.33, 0.33, 0.34, null]}, "highest_power_factor_over_relaxation_time_1e10_W_per_m_K2_s": {"300 K": 2.3, "600 K": 6.4, "900 K": 12}, "doping_at_that_power_factor_per_cm3": {"300 K": 2e+19, "600 K": 5e+19, "900 K": 9e+19}, "seebeck_coefficient_at_that_power_factor_microvolt_per_K": {"300 K": -132, "600 K": -132, "900 K": -134}, "gap_of_these_bands_eV": 2.23}, "structure": {"cell": {"a": 5.773, "b": 10.069, "c": 5.73, "beta": 108.78}, "sites": [["Mg", "4a", 0, 0.0827, 0], ["Mg", "4a", 0.0006, 0.2448, 0.4994], ["Cd", "4a", 0.0028, 0.4135, 0.0071], ["O", "4a", 0.3568, 0.0992, 0.1043], ["O", "4a", 0.362, 0.2666, 0.6335], ["O", "4a", 0.4041, 0.4187, 0.1359]], "relaxed_in": "r²SCAN", "starting_structure": "a calculated one from the Alexandria database"}, "ground_state": {"method": "r²SCAN", "program": "dft", "energy_above_hull_meV_per_atom": 126, "magnetic_order": "none"}, "notes_on_the_results": {"notes": ["The bands have a gap of 2.23 eV, against a gap of 2.24 eV without spin–orbit coupling.", "Within 0.3 eV of their bottom, the conduction bands have minima at Γ (one valley).", "A null Seebeck coefficient at one doping is where the Fermi level would lie over 0.5 eV beyond the gap, which wasn't calculated.", "The remaining notes are on the crystal's structure and ground state.", "Another structure of this formula, one from OQMD in space group P-3m1, lies 72 meV per atom below the crystal."]}, "run_times": {"this_property": ["r²SCAN+SOC single point with band energies, 3 runs (12 atoms, 4×4×4 k-mesh): from 17 s (bands at 42 k-points) to 41 s (bands at 88 k-points) on 16 vCPUs (Intel Xeon), summing to 90 s.", "BoltzTraP2, band interpolation and Boltzmann transport (12 atoms, 22 bands, 227 irreducible k-points): 10 s on 4 vCPUs (AMD EPYC).", "BoltzTraP2, band interpolation and search for valleys (12 atoms, 22 bands, 227 irreducible k-points): 4 s on 4 vCPUs (AMD EPYC).", "Together these used 25 vCPU-minutes."]}}